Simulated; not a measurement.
{"formula": "C5H3NOS", "space_group": "P2_1/c", "property": "Bader charges", "method": {"name": "r²SCAN+rVV10, with Bader's analysis of the density", "program": "our DFT code", "known_error": "In our tests on over 100 crystals, our DFT code's and VASP's mean charges of an element differed by 0.01 e in the median, and by about 0.3 e at most, in perchlorates, where our DFT code's match a calculation with all the electrons."}, "notes": ["Sites are numbered by element in the order of the structure's list, and are given only where an element's atoms differ by 0.05 e or more.", "A Bader charge is not an oxidation state: in a salt it's usually smaller, and in an alloy it also counts how the atoms share the space.", "Our own script averages the atoms' charges, and gives any maximum of the density on a bond between two like atoms of a non-metal or metalloid to those atoms.", "The remaining notes are on the crystal's structure and ground state.", "In a crystal of molecules, the gap in r²SCAN+rVV10 was typically 35 to 45% narrower than by G₀W₀ in our tests."], "values": {"mean_charges_e": {"C": 0.26, "H": 0.3, "O": -1.22, "N": -1.32, "S": 0.36}, "charges_of_unlike_sites_e": {"C1": -0.26, "C2": -0.08, "C3": 0.64, "C4": 0.96, "C5": 0.05, "H1": 0.14, "H2": 0.64, "H3": 0.11}, "mean_basin_volumes_Å3": {"C": 10.2, "H": 5.0, "O": 16.3, "N": 23.2, "S": 24.9}}, "structure": {"cell": {"a": 7.378, "b": 8.233, "c": 10.589, "beta": 124.04}, "sites": [["C", "4e", 0.2188, 0.1655, 0.4302], ["C", "4e", 0.2489, 0.6163, 0.0153], ["C", "4e", 0.2574, 0.1546, 0.5735], ["C", "4e", 0.2581, 0.7144, 0.5263], ["C", "4e", 0.2757, 0.5071, 0.1233], ["H", "4e", 0.2025, 0.2266, 0.8669], ["H", "4e", 0.2671, 0.1169, 0.1109], ["H", "4e", 0.3078, 0.5413, 0.2326], ["O", "4e", 0.2772, 0.2201, 0.1617], ["N", "4e", 0.2648, 0.5739, 0.534], ["S", "4e", 0.2032, 0.5207, 0.855]], "relaxed_in": "r²SCAN+rVV10", "starting_structure": "a measured one from the Crystallography Open Database"}, "ground_state": {"method": "r²SCAN+rVV10", "program": "our DFT code", "energy_above_hull_meV_per_atom": 338, "magnetic_order": "none"}, "run_times": {"this_property": ["Our DFT code, r²SCAN+rVV10 single point with Bader charges (44 atoms, 72 k-points): 36 s on 16 vCPUs (Intel Xeon)."]}}